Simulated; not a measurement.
{"step": "Ta(NH)Cl3* → TaCl3* + NH*", "face": "ε-TaN(10-11)", "about": "Part of a network of reactions for the thermal atomic layer deposition of TaN on itself. The slab was cut from the crystal at rev-vdW-DF2's lattice (a = 5.210, c = 2.913 Å), and is 9.2 Å thick, with its lowest 58% of atoms held and N outermost. In rev-vdW-DF2 it had the lowest surface energy of 12 endings with the film's own formula, of 4 low-index faces that aren't polar, each in its smallest cell. In rev-vdW-DF2's tests of this slab with Cl, CO and an adatom, a finer k-mesh than the energies' moved an energy of adsorption by up to 0.02 eV (0.7%), a wider cell (where the site was the same) by 0.006 eV (0.3%), and more held layers by 0.03 eV (1.1%), where the percentages are of those energies' mean size. Vibrations are taken on a rigid slab, so by the reduced mass the stretch of a bond to one of its N, other than H's, can be a quarter or more too low. The film is taken to be this form of the crystal, though it may grow in another, or be amorphous.", "method": "Plane-wave PAW DFT in our DFT code. rev-vdW-DF2 made the structures and vibrations, from starts that learned potentials proposed, and r²SCAN+rVV10, optB88-vdW and RPBE are single points on those structures. optB88-vdW is close kin to rev-vdW-DF2, so their agreement shows little, and RPBE has no dispersion, so it binds large fragments too weakly. A star marks what is adsorbed. Each fragment is alone in its cell on a clean face, where a film that grows is crowded and rough. Energies are electronic, with no zero-point energy unless they say so. The slab is Ta48N48, with its lowest 56 atoms held, in a cell of 1.12 nm² by 25 Å, with a dipole correction. Its k-mesh is 2×2 shifted for structures and 3×3 shifted for energies, which are extrapolated from a Gaussian smearing of 0.2 eV. Each energy had a search for lower electronic states. rev-vdW-DF2's also tested for a magnet, and the other methods have spin only where it found one. Wavenumbers are with the slab held still, so by the reduced mass the stretch of a bond to one of its atoms is too low, by up to about half where that atom is much the lighter. Reactants and products are each at their lowest found, and apart, from runs that aren't among those timed here. Atoms count as bonded within 1.22 times the sum of their covalent radii plus 0.1 Å, and hollows of different stacking aren't told apart.", "search": "The learned potential PET-MAD began 18 scans and 40 guesses with the bonds half made, and refined the lowest, which it also tried at 24 other places. Another learned potential climbed from 32 copies of the lowest tops. DFT tried 3 of the lowest paths, and a lower one may exist. Moves between sites and conformers are taken to be faster than the step. One calculator jumped between all these structures, which is the likely cause of any warning on its trajectory's energy.", "known_errors": ["Against 15 barriers of small molecules on Ru, Rh, Ir and NiAl, derived from measurements (three are those of functionals that match molecular beams, one of them RPBE), the mean absolute error was 0.41 eV (46% of the mean size) in rev-vdW-DF2, 0.50 (55%) in r²SCAN+rVV10, 0.35 (39%) in optB88-vdW and 0.16 (18%) in RPBE. On average rev-vdW-DF2 put the 7 from the gas 0.56 eV (77%) too low, the 5 splittings on the surface 0.29 eV (31%) too low and the 3 recombinations 0.28 eV (22%) too high. In rev-vdW-DF2, 29 differences between them of over 0.2 eV (0.87 on average) were 58% off, and 86% had the right sign. So rev-vdW-DF2 missed our pass mark (0.2 eV and 25%, with differences under 50% off and 85% right in sign). RPBE met it. Trends between faces are barely tested. No measured case had a halogen, a precursor or a large ligand, or was on Mo or a silicide.", "In all 26 whole reactions that were checked against tabulated enthalpies (of metal halides, carbonyls and RuO₄), all four methods put the way from the gaseous precursor to the film too far uphill, by a mean 1.6 to 1.9 eV a molecule (47% to 57% of the mean size). Their spread doesn't show this error, and how it's shared among the steps is unknown.", "A random 162 steps were searched again on PET-MAD alone, about three times as hard and from another seed. In rev-vdW-DF2 its top was over 0.1 eV lower (about 14% of a typical barrier) in 24, and that much higher in 11. Only 10 of the lower ones were converged saddles that lead to the products, and those were at most 0.5 eV lower.", "As a test of the program alone, VASP made r²SCAN+rVV10 single points on the same structures for 1099 steps of smaller fragments without spin. Its barriers differed from our DFT code's by a mean 0.004 eV (0.6% of their mean size), and by at most 0.03."], "outcome": "The top is a saddle that was converged on DFT's forces, with a negative curvature along its mode. DFT relaxations from its two sides gave the structures before and after it. Those could stop at 0.05 eV/Å, so either may be a shelf and no true minimum.", "top_above_the_reactants_eV": {"rev-vdW-DF2": 0.63, "r²SCAN+rVV10": 0.7, "optB88-vdW": 0.66, "RPBE": 0.83, "range": "0.20 eV, 28% of their mean size (0.07 eV without RPBE)"}, "reaction_energy_eV": {"rev-vdW-DF2": -0.02, "r²SCAN+rVV10": 0.0, "optB88-vdW": -0.04, "RPBE": 0.13, "range": "0.17 eV, of values near zero (0.04 eV without RPBE)", "signs": "differ, but only by RPBE's"}, "rates": {"about": "By transition-state theory, at kT/h over the highest in free energy of the top and the two sides, with no tunnelling, diffusion or count of equivalent paths. Where two fragments meet, a constant is per site, and is to be multiplied by both coverages. The adsorbate's atoms vibrate harmonically on a rigid slab, with imaginary modes and those under 50 cm⁻¹ raised to that, which understates the entropy of what is loosely bound.", "°C": [200, 300, 400], "forward": {"rev-vdW-DF2_zero_point_change_to_the_top_eV": -0.04, "rev-vdW-DF2_prefactor_over_the_top_at_300_°C_per_s": "3.8e+12", "log10_rate_constant_per_s": {"rev-vdW-DF2": [6.3, 7.4, 8.2], "r²SCAN+rVV10": [5.4, 6.7, 7.6], "optB88-vdW": [5.9, 7.1, 8.0], "RPBE": [4.2, 5.7, 6.7], "range": [2.1, 1.7, 1.5], "range_without_RPBE": [0.9, 0.7, 0.6]}}, "backward": {"rev-vdW-DF2_zero_point_change_to_the_top_eV": 0.0, "rev-vdW-DF2_prefactor_over_the_top_at_300_°C_per_s": "9.9e+11", "log10_rate_constant_per_s": {"rev-vdW-DF2": [5.1, 6.3, 7.2], "r²SCAN+rVV10": [4.5, 5.8, 6.7], "optB88-vdW": [4.6, 5.9, 6.8], "RPBE": [4.6, 5.9, 6.8], "range": [0.6, 0.5, 0.5], "range_without_RPBE": [0.6, 0.5, 0.5]}}}, "in_rev-vdW-DF2": {"apart": {"Ta(NH)Cl3*": "Ta to 1 N and 4 Ta; Cl to 1 Ta; N to 2 Ta", "TaCl3*": "Ta to 1 N and 3 Ta; Cl to 1 Ta (×2)", "NH*": "N to 3 Ta"}, "along_the_path": {"before": {"eV_against_the_top_on_the_structures_mesh": -0.4, "parting_Ta1–N5_Å": 2.17, "bonded": "Ta to 2 N and 4 Ta; Cl to 1 Ta (×2); N to 2 Ta"}, "top": {"eV_against_the_top_on_the_structures_mesh": 0.0, "parting_Ta1–N5_Å": 3.17, "bonded": "Ta to 2 N and 4 Ta; Cl to 1 Ta (×2); N to 2 Ta"}, "after": {"eV_against_the_top_on_the_structures_mesh": -0.03, "parting_Ta1–N5_Å": 3.48, "bonded": "Ta to 2 N and 4 Ta; Cl to 1 Ta (×2); N to 3 Ta"}}, "at_the_top": {"bonds_to_the_slab_Å": {"Ta1–N(s)": [2.0, 2.19], "Ta1–Ta(s)": [2.98, 2.98, 3.02, 3.62], "Cl3–Ta(s)": [2.67], "Cl4–Ta(s)": [2.53], "N5–Ta(s)": [2.04, 2.19]}, "own_bonds_Å": {"Ta1–Cl2": 2.35, "Ta1–Cl3": 2.49, "Ta1–Cl4": 2.47, "N5–H6": 1.03}, "bader_charge_e": -0.99, "bader_charges_e": {"Ta1": 1.85, "Cl2": -0.59, "Cl3": -0.61, "Cl4": -0.6, "N5": -1.4, "H6": 0.37}, "work_function_eV": {"clean": 4.28, "with_it": 4.92}, "d_band_centre_of_the_bonded_atoms_when_clean_eV": 0.92, "largest_move_of_a_slab_atom_Å": 0.15, "wavenumbers_cm-1": "41 55 83 91 114 130 140 156 184 208 261 290 338 388 557 669 812 3334", "structure_Å": "Ta1 0.00 0.00 1.15; Cl2 -0.88 -0.62 3.23; Cl3 0.27 2.38 1.81; Cl4 2.31 -0.31 1.96; N5 -2.82 1.28 0.48; H6 -2.64 1.13 1.49; Ta(s) -1.75 0.43 -1.22; Ta(s) 0.27 -2.21 -0.89; Ta(s) 0.26 3.05 -0.78; N(s) 0.34 0.97 -0.79; Ta(s) 2.48 0.35 -0.48; N(s) -1.25 -1.20 0.15; Ta(s) -3.00 3.06 -0.50"}}, "doubts": ["Some of these results are doubtful; see the notes after them."], "notes_on_the_results": {"doubts": ["On a rigid slab the saddle has no imaginary mode, so its lowest one is left out of the rates."]}, "run_times": ["a search for a fragment's poses with the learned potential PET-MAD (102 atoms): 1,034 s on 16 vCPUs (Intel Xeon).", "a search for a step's saddles with the learned potential PET-MAD (102 atoms): 892 s on 16 vCPUs (AMD EPYC).", "rev-vdW-DF2 search for a saddle and its ends in our DFT code, with the learned potential PET-MAD choosing the steps, 2 runs (102 atoms): 547 to 2,099 s each on 16 vCPUs (AMD EPYC, Intel Xeon).", "rev-vdW-DF2 relaxation of a slab in our DFT code (96 atoms): 72 s on 16 vCPUs (AMD EPYC).", "rev-vdW-DF2 single point on a slab in our DFT code, with a search for lower electronic states, 3 runs (96 to 102 atoms): 51 to 1,028 s each on 16 vCPUs (AMD EPYC, Intel Xeon).", "r²SCAN+rVV10 single point on a slab in our DFT code, with a search for lower electronic states, 2 runs (96 to 102 atoms): 514 to 933 s each on 16 vCPUs (Intel Xeon).", "optB88-vdW single point on a slab in our DFT code, with a search for lower electronic states, 2 runs (96 to 102 atoms): 78 to 341 s each on 16 vCPUs (AMD EPYC, Intel Xeon).", "RPBE single point on a slab in our DFT code, with a search for lower electronic states, 2 runs (96 to 102 atoms): 153 to 281 s each on 16 vCPUs (Intel Xeon).", "searches for saddles and their ends with a learned potential, and not DFT (102 atoms): 40 s on one shared H100.", "rev-vdW-DF2 force constants of an adsorbate by finite differences in our DFT code (102 atoms): 1,363 s on 16 vCPUs (AMD EPYC)."]}